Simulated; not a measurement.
{"formula": "CuFeS2", "space_group": "I-42d", "property": "the optical frequencies, with the atoms that move in each", "method": {"name": "lattice dynamics at Γ, starting from the crystal as relaxed in r²SCANh", "program": "our DFT code", "run_in": "r²SCANh", "as_run": ["Our DFT code calculated the vibrations at Γ from displacements in r²SCANh, for the relaxed crystal, in its magnetic order. The force constants come from a coarser k-mesh than usual, on which soft polar vibrations come out too soft."], "in_general": "The harmonic frequencies at the zone centre of the primitive cell are calculated in the ground state's own method and magnetic order, for a metal or an insulator. They leave out the longitudinal shift, anharmonicity and the rest of the zone, so they can't show that a crystal is stable. Against 15 or more crystals' measurements, r²SCAN's and HSE06's highest frequency was typically 2 or 3% off, more if soft. Our DFT code gives the force constants, or VASP the forces on displaced atoms, from which our own scripts take them. The scripts impose the crystal's symmetry and the acoustic sum rule, and find the modes."}, "notes": ["Our DFT code calculated the vibrations at Γ from displacements in r²SCANh, for the relaxed crystal, in its magnetic order. The force constants come from a coarser k-mesh than usual, on which soft polar vibrations come out too soft."], "structure": {"cell": {"a": 5.286, "c": 10.448}, "sites": [["Cu", "4a", 0, 0, 0], ["Fe", "4b", 0, 0, 0.5], ["S", "8d", 0.2549, 0.25, 0.125]], "relaxed_in": "r²SCANh", "starting_structure": "a measured one from the Crystallography Open Database"}, "values": {"lowest_optical_vibration_at_Γ_in_cm⁻¹": 81, "highest_vibration_at_Γ_without_the_longitudinal_shift_in_cm⁻¹": 362}, "notes_on_the_results": {"notes": ["Optical vibrations at Γ in cm⁻¹, each with the element that has the largest share of its kinetic energy: 81 (×2, 75% Cu), 98 (47% Cu), 101 (71% Cu), 113 (×2, 51% Fe), 178 (×2, 46% Cu), 198 (54% Fe), 260 (75% S), 263 (×2, 78% S), 286 (100% S), 304 (100% S), 328 (×2, 60% S), 346 (100% S), 346 (71% S), 351 (×2, 70% S), 362 (73% S). In a polar crystal these are the transverse frequencies.", "Each element's frequency in cm⁻¹, if one of its atoms moved in every primitive cell, all in step, with the other atoms held, as a root mean square over sites and directions: Cu 135, Fe 224 and S 283. The root mean square of all the frequencies at Γ, with the three acoustic ones as zero, is 239 cm⁻¹."]}, "run_times": {"this_calculation": ["Our DFT code, r²SCANh finite-difference Γ-point phonons with their ground state (8 atoms, 32 k-points, spin-polarised): 19 min on 16 vCPUs (Intel Xeon)."]}}